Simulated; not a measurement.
{"material": "monolayer PtSe₂ on NbC(100)", "family": "contacts to monolayer semiconductors", "design": {"channel": "PtSe2", "contact": "NbC", "face": null}, "system": "monolayer PtSe₂ on NbC(100)", "channel": "PtSe₂", "contact": "NbC", "contact_structure": "rock salt", "contact_face": "(100)", "method": "One unstrained sheet on a slab of the contact, relaxed in r²SCAN+rVV10 by our DFT code, with 0.1 eV of Gaussian smearing, from a structure that the learned potential PET-MAD had chosen and relaxed. The free sheet's HSE06 band edges, with spin–orbit shifts from r²SCAN in VASP, are placed by the electrostatic potential at the sheet's innermost atoms. The values are the cells' weighted mean.", "check_against_measurements": {"summary": "Against published spectra of 18 monolayers on clean conductors (such as those of Bruix et al.), hole barriers were 0.20 eV off (root mean square, and 0.64 at worst), and the change from one channel to another 0.13 eV off, while three monolayer transistors' electron barriers (Xing et al. and Liu et al.) were 0.16 to 0.63 eV under the calculated ones. The change from one contact to another is much less sure: in those spectra it was 0.23 eV off, no better than predicting no change (0.20), and in devices, mostly of thicker flakes that were calculated as one sheet, it was 0.34 eV off against 0.42, a gain that rests on one laboratory's series, with only 5 of 14 large calculated changes measured at half their size or more. One more measured contact gave no result, as its relaxation didn't settle. A later comparison, with one spectrum each of MoSSe, WSSe, PtTe₂, phosphorene, arsenene and PbI₂ (such as that of Sakano et al.), was worse: their hole barriers were 0.38 eV off (0.73 for phosphorene), and a change of channel 0.41 eV, against 0.73 for predicting none. Beyond those, only the dichalcogenides of Mo and W, PtSe₂, InSe and GaSe were compared. The other properties, the metallic compounds and most of the other contacts weren't.", "properties": {"electron barrier": {"bar": "missed, with an error of 0.23 eV in a change of contact in spectra, against 0.20 for predicting no change, though it met the bar in devices and, over all the spectra, for a change of channel", "least_change_taken_as_resolved": "0.45 eV"}, "hole barrier": {"bar": "missed, with an error of 0.23 eV in a change of contact in spectra, against 0.20 for predicting no change, though it met the bar in devices and, over all the spectra, for a change of channel", "least_change_taken_as_resolved": "0.45 eV"}}, "failed": {"a barrier's change between two contacts, against spectra": "an error in a change of 0.23 eV, against a bar of 0.40 and 0.20 for predicting no change, though it beat that against devices"}}, "limits": "This is an ideal, clean and static contact to an undoped sheet, unlike a metal that is evaporated straight onto one. The free sheet's edges are moved rigidly, which leaves out the contact's screening of the gap and the mixing of their states. Barriers read from transistors can be far lower. Only pure Fe, Co and Ni have spin, and no charge density wave is looked for. The sheet can shift one thin slab's work function by up to about 0.3 eV.", "caution": "Some of these results are doubtful; see the notes after them.", "definitions": "The electron barrier is the sheet's conduction edge less the Fermi level, and the hole barrier the Fermi level less its valence edge. The spacing is between the two facing planes of atoms. The work of separation parts the two without letting either relax.", "free_sheet": {"structure": "1T", "lattice_A": [3.684, 3.684], "ionisation_energy_eV": 5.874, "electron_affinity_eV": 4.133}, "values": {"electron_barrier_eV": 0.549, "hole_barrier_eV": 1.193, "work_function_of_slab_underside_eV": 3.7, "vacuum_level_change_on_adding_sheet_eV": 0.936, "rigid_work_of_separation_J_per_m2": 1.007, "spacing_between_outer_planes_A": 2.771}, "cells": [{"contact_thickness": "4 planes", "contact_strains": [0.0085, -0.0296], "area_A2": 58.78, "weight": 0.5, "values": {"electron_barrier_eV": 0.567, "hole_barrier_eV": 1.174, "work_function_of_slab_underside_eV": 3.685, "vacuum_level_change_on_adding_sheet_eV": 0.969, "rigid_work_of_separation_J_per_m2": 0.995, "spacing_between_outer_planes_A": 2.788}, "largest_force_eV_per_A": 0.021, "structure_from_learned_potential": {"cell_A": [[0.0, 6.382, 0.0], [-9.211, -3.191, 0.0], [0.0, 0.0, 26.287]], "symbols": ["Pt", "Se", "Se", "Pt", "Se", "Se", "Pt", "Se", "Se", "Pt", "Se", "Se", "Pt", "Se", "Se", "Nb", "Nb", "Nb", "Nb", "Nb", "Nb", "C", "C", "C", "C", "C", "C", "Nb", "Nb", "Nb", "Nb", "Nb", "Nb", "C", "C", "C", "C", "C", "C", "Nb", "Nb", "Nb", "Nb", "Nb", "Nb", "C", "C", "C", "C", "C", "C", "Nb", "Nb", "Nb", "Nb", "Nb", "Nb", "C", "C", "C", "C", "C", "C"], "positions_A": [[-7.683, 5.312, 17.953], [-7.682, 7.463, 19.264], [-5.869, 6.359, 16.604], [-3.996, 5.306, 17.942], [-4.003, 7.441, 19.278], [-2.22, 6.39, 16.614], [-5.841, 8.496, 17.903], [-5.843, 10.6, 19.285], [-3.935, 9.581, 16.612], [-0.312, 5.305, 17.906], [-0.312, 7.41, 19.287], [1.525, 6.414, 16.628], [-2.157, 8.498, 17.942], [-2.153, 10.632, 19.28], [-0.288, 9.551, 16.604], [0.015, 0.0, 13.691], [-3.038, 0.0, 13.736], [-6.127, -0.0, 13.76], [-0.014, 3.19, 13.759], [-3.104, 3.191, 13.737], [-6.157, 3.191, 13.69], [-7.676, -1.591, 13.875], [-1.535, 1.597, 13.881], [-4.608, 1.591, 13.883], [-7.677, 1.59, 13.881], [-1.535, 4.782, 13.883], [-4.608, 4.788, 13.881], [-7.676, 1.595, 11.544], [-1.535, 4.786, 11.544], [-4.606, 4.786, 11.544], [-7.676, -1.595, 11.544], [-1.535, 1.595, 11.544], [-4.606, 1.595, 11.544], [-6.141, 3.191, 11.612], [0.0, 0.0, 11.612], [-3.07, 0.0, 11.612], [-6.141, 0.0, 11.612], [0.0, 3.191, 11.612], [-3.07, 3.191, 11.612], [-6.141, 0.0, 9.386], [0.0, 3.191, 9.386], [-3.07, 3.191, 9.386], [-6.141, 3.191, 9.386], [0.0, 0.0, 9.386], [-3.07, 0.0, 9.386], [-4.606, 1.595, 9.287], [-7.676, 1.595, 9.287], [-1.535, 4.786, 9.287], [-4.606, -1.595, 9.287], [-7.676, -1.595, 9.287], [-1.535, 1.595, 9.287], [-4.606, -1.595, 7.219], [-7.676, -1.595, 7.219], [-1.535, 1.595, 7.219], [-4.606, 1.595, 7.219], [-7.676, 1.595, 7.219], [-1.535, 4.786, 7.219], [-3.07, 0.0, 7.0], [-6.141, 0.0, 7.0], [0.0, 3.191, 7.0], [-3.07, 3.191, 7.0], [-6.141, 3.191, 7.0], [0.0, 0.0, 7.0]]}, "structure_after_dft": {"cell_A": [[0.0, 6.382, 0.0], [-9.211, -3.191, 0.0], [0.0, 0.0, 26.287]], "symbols": ["Pt", "Se", "Se", "Pt", "Se", "Se", "Pt", "Se", "Se", "Pt", "Se", "Se", "Pt", "Se", "Se", "Nb", "Nb", "Nb", "Nb", "Nb", "Nb", "C", "C", "C", "C", "C", "C", "Nb", "Nb", "Nb", "Nb", "Nb", "Nb", "C", "C", "C", "C", "C", "C", "Nb", "Nb", "Nb", "Nb", "Nb", "Nb", "C", "C", "C", "C", "C", "C", "Nb", "Nb", "Nb", "Nb", "Nb", "Nb", "C", "C", "C", "C", "C", "C"], "positions_A": [[-7.681, 5.256, 17.914], [-7.68, 7.399, 19.231], [-5.863, 6.308, 16.578], [-3.995, 5.254, 17.903], [-4.004, 7.386, 19.236], [-2.215, 6.341, 16.564], [-5.844, 8.44, 17.875], [-5.836, 10.548, 19.241], [-3.932, 9.532, 16.564], [-0.306, 5.249, 17.876], [-0.315, 7.357, 19.241], [1.531, 6.369, 16.552], [-2.155, 8.444, 17.904], [-2.148, 10.579, 19.236], [-0.285, 9.499, 16.578], [0.014, 0.001, 13.704], [-3.046, 0.003, 13.743], [-6.131, -0.007, 13.757], [-0.01, 3.185, 13.757], [-3.094, 3.196, 13.743], [-6.154, 3.193, 13.704], [-7.676, -1.585, 13.817], [-1.535, 1.601, 13.822], [-4.609, 1.593, 13.825], [-7.675, 1.588, 13.824], [-1.531, 4.784, 13.826], [-4.606, 4.792, 13.823], [-7.676, 1.595, 11.542], [-1.535, 4.786, 11.542], [-4.606, 4.786, 11.542], [-7.676, -1.595, 11.542], [-1.535, 1.595, 11.542], [-4.606, 1.595, 11.542], [-6.141, 3.191, 11.635], [0.0, 0.0, 11.635], [-3.07, 0.0, 11.635], [-6.141, 0.0, 11.635], [0.0, 3.191, 11.635], [-3.07, 3.191, 11.635], [-6.141, 0.0, 9.417], [0.0, 3.191, 9.417], [-3.07, 3.191, 9.417], [-6.141, 3.191, 9.417], [0.0, 0.0, 9.417], [-3.07, 0.0, 9.417], [-4.606, 1.595, 9.286], [-7.676, 1.595, 9.286], [-1.535, 4.786, 9.286], [-4.606, -1.595, 9.286], [-7.676, -1.595, 9.286], [-1.535, 1.595, 9.286], [-4.606, -1.595, 7.236], [-7.676, -1.595, 7.236], [-1.535, 1.595, 7.236], [-4.606, 1.595, 7.236], [-7.676, 1.595, 7.236], [-1.535, 4.786, 7.236], [-3.07, 0.0, 7.062], [-6.141, 0.0, 7.062], [0.0, 3.191, 7.062], [-3.07, 3.191, 7.062], [-6.141, 3.191, 7.062], [0.0, 0.0, 7.062]]}}, {"contact_thickness": "5 planes", "contact_strains": [0.0085, -0.0296], "area_A2": 58.78, "weight": 0.5, "values": {"electron_barrier_eV": 0.53, "hole_barrier_eV": 1.211, "work_function_of_slab_underside_eV": 3.716, "vacuum_level_change_on_adding_sheet_eV": 0.903, "rigid_work_of_separation_J_per_m2": 1.019, "spacing_between_outer_planes_A": 2.754}, "largest_force_eV_per_A": 0.01, "structure_from_learned_potential": {"cell_A": [[0.0, 6.382, 0.0], [-9.211, -3.191, 0.0], [0.0, 0.0, 28.534]], "symbols": ["Pt", "Se", "Se", "Pt", "Se", "Se", "Pt", "Se", "Se", "Pt", "Se", "Se", "Pt", "Se", "Se", "Nb", "Nb", "Nb", "Nb", "Nb", "Nb", "C", "C", "C", "C", "C", "C", "Nb", "Nb", "Nb", "Nb", "Nb", "Nb", "C", "C", "C", "C", "C", "C", "Nb", "Nb", "Nb", "Nb", "Nb", "Nb", "C", "C", "C", "C", "C", "C", "Nb", "Nb", "Nb", "Nb", "Nb", "Nb", "C", "C", "C", "C", "C", "C", "Nb", "Nb", "Nb", "Nb", "Nb", "Nb", "C", "C", "C", "C", "C", "C"], "positions_A": [[-15.933, 2.116, 20.172], [-15.929, 4.234, 21.534], [-14.151, 3.219, 18.859], [-12.248, 2.114, 20.117], [-12.249, 4.209, 21.516], [-10.34, 3.215, 18.853], [-14.092, 5.311, 20.187], [-14.078, 7.46, 21.503], [-12.254, 6.352, 18.837], [-8.563, 2.115, 20.175], [-8.569, 4.238, 21.533], [-6.676, 3.184, 18.856], [-10.405, 5.31, 20.183], [-10.42, 7.456, 21.503], [-8.617, 6.378, 18.857], [-0.032, 0.0, 15.983], [-3.074, -0.002, 15.944], [-6.114, 0.0, 15.976], [0.028, 3.192, 16.012], [-3.07, 3.188, 16.031], [-6.168, 3.192, 16.016], [-7.677, -1.596, 16.146], [-1.538, 1.6, 16.138], [-4.605, 1.6, 16.138], [-7.677, 1.595, 16.146], [-1.539, 4.779, 16.144], [-4.605, 4.78, 16.143], [-7.676, 1.595, 13.839], [-1.535, 4.786, 13.839], [-4.606, 4.786, 13.839], [-7.676, -1.595, 13.839], [-1.535, 1.595, 13.839], [-4.606, 1.595, 13.839], [-6.141, 3.191, 13.848], [0.0, 0.0, 13.848], [-3.07, 0.0, 13.848], [-6.141, 0.0, 13.848], [0.0, 3.191, 13.848], [-3.07, 3.191, 13.848], [-6.141, 0.0, 11.562], [0.0, 3.191, 11.562], [-3.07, 3.191, 11.562], [-6.141, 3.191, 11.562], [0.0, 0.0, 11.562], [-3.07, 0.0, 11.562], [-4.606, 1.595, 11.591], [-7.676, 1.595, 11.591], [-1.535, 4.786, 11.591], [-4.606, -1.595, 11.591], [-7.676, -1.595, 11.591], [-1.535, 1.595, 11.591], [-4.606, -1.595, 9.365], [-7.676, -1.595, 9.365], [-1.535, 1.595, 9.365], [-4.606, 1.595, 9.365], [-7.676, 1.595, 9.365], [-1.535, 4.786, 9.365], [-3.07, 0.0, 9.3], [-6.141, 0.0, 9.3], [0.0, 3.191, 9.3], [-3.07, 3.191, 9.3], [-6.141, 3.191, 9.3], [0.0, 0.0, 9.3], [-3.07, 3.191, 7.222], [-6.141, 3.191, 7.222], [0.0, 0.0, 7.222], [-3.07, 0.0, 7.222], [-6.141, 0.0, 7.222], [0.0, 3.191, 7.222], [-1.535, 4.786, 7.0], [-4.606, -1.595, 7.0], [-7.676, -1.595, 7.0], [-1.535, 1.595, 7.0], [-4.606, 1.595, 7.0], [-7.676, 1.595, 7.0]]}, "structure_after_dft": {"cell_A": [[0.0, 6.382, 0.0], [-9.211, -3.191, 0.0], [0.0, 0.0, 28.534]], "symbols": ["Pt", "Se", "Se", "Pt", "Se", "Se", "Pt", "Se", "Se", "Pt", "Se", "Se", "Pt", "Se", "Se", "Nb", "Nb", "Nb", "Nb", "Nb", "Nb", "C", "C", "C", "C", "C", "C", "Nb", "Nb", "Nb", "Nb", "Nb", "Nb", "C", "C", "C", "C", "C", "C", "Nb", "Nb", "Nb", "Nb", "Nb", "Nb", "C", "C", "C", "C", "C", "C", "Nb", "Nb", "Nb", "Nb", "Nb", "Nb", "C", "C", "C", "C", "C", "C", "Nb", "Nb", "Nb", "Nb", "Nb", "Nb", "C", "C", "C", "C", "C", "C"], "positions_A": [[-15.941, 2.084, 20.142], [-15.934, 4.2, 21.498], [-14.165, 3.195, 18.787], [-12.256, 2.08, 20.085], [-12.255, 4.167, 21.474], [-10.334, 3.191, 18.79], [-14.098, 5.276, 20.158], [-14.089, 7.433, 21.462], [-12.255, 6.317, 18.824], [-8.567, 2.084, 20.146], [-8.576, 4.205, 21.496], [-6.681, 3.154, 18.829], [-10.41, 5.276, 20.155], [-10.423, 7.43, 21.462], [-8.617, 6.348, 18.826], [-0.034, 0.003, 16.004], [-3.072, -0.001, 15.962], [-6.107, 0.001, 16.0], [0.028, 3.19, 16.029], [-3.069, 3.186, 16.03], [-6.166, 3.19, 16.03], [-7.673, -1.592, 16.107], [-1.537, 1.604, 16.1], [-4.603, 1.605, 16.099], [-7.677, 1.6, 16.106], [-1.537, 4.783, 16.11], [-4.602, 4.783, 16.11], [-7.676, 1.595, 13.853], [-1.535, 4.786, 13.853], [-4.606, 4.786, 13.853], [-7.676, -1.595, 13.853], [-1.535, 1.595, 13.853], [-4.606, 1.595, 13.853], [-6.141, 3.191, 13.849], [0.0, 0.0, 13.849], [-3.07, 0.0, 13.849], [-6.141, 0.0, 13.849], [0.0, 3.191, 13.849], [-3.07, 3.191, 13.849], [-6.141, 0.0, 11.595], [0.0, 3.191, 11.595], [-3.07, 3.191, 11.595], [-6.141, 3.191, 11.595], [0.0, 0.0, 11.595], [-3.07, 0.0, 11.595], [-4.606, 1.595, 11.604], [-7.676, 1.595, 11.604], [-1.535, 4.786, 11.604], [-4.606, -1.595, 11.604], [-7.676, -1.595, 11.604], [-1.535, 1.595, 11.604], [-4.606, -1.595, 9.377], [-7.676, -1.595, 9.377], [-1.535, 1.595, 9.377], [-4.606, 1.595, 9.377], [-7.676, 1.595, 9.377], [-1.535, 4.786, 9.377], [-3.07, 0.0, 9.339], [-6.141, 0.0, 9.339], [0.0, 3.191, 9.339], [-3.07, 3.191, 9.339], [-6.141, 3.191, 9.339], [0.0, 0.0, 9.339], [-3.07, 3.191, 7.241], [-6.141, 3.191, 7.241], [0.0, 0.0, 7.241], [-3.07, 0.0, 7.241], [-6.141, 0.0, 7.241], [0.0, 3.191, 7.241], [-1.535, 4.786, 7.062], [-4.606, -1.595, 7.062], [-7.676, -1.595, 7.062], [-1.535, 1.595, 7.062], [-4.606, 1.595, 7.062], [-7.676, 1.595, 7.062]]}}], "notes_on_the_results": {"notes": ["the sheet is chemically bound, by over 1 J/m², so mixed states may lie in its gap, and the barriers only say where the free sheet's edges would lie"]}, "run_times": ["starting structure from the learned potential PET-MAD, 2 runs (63 to 75 atoms): 50 to 62 s each on 16 vCPUs (AMD EPYC).", "r²SCAN+rVV10 relaxation in our DFT code, 2 runs (63 to 75 atoms): 253 to 355 s each on 16 vCPUs (Intel Xeon).", "r²SCAN+rVV10 single point in our DFT code (63 atoms): 241 s on 16 vCPUs (Intel Xeon).", "r²SCAN+rVV10 single points on the whole and its two parts in our DFT code, 2 runs (63 to 75 atoms): 112 to 224 s each on 16 vCPUs (AMD EPYC, Intel Xeon).", "r²SCAN+rVV10 single point in our DFT code (75 atoms): 98 s on 60 vCPUs (AMD EPYC)."]}